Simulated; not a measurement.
{"formula": "EuWO4", "space_group": "I4_1/a", "property": "the electronic and static permittivities, Born charges and optical vibrations at Γ", "method": {"name": "a repeat of the dielectric response, starting from the crystal as relaxed in r²SCAN", "program": "VASP 6.6.1", "run_in": "PBEsol+U", "the_first_calculation_was_run_in": "PBEsol+U", "as_run": ["VASP calculated the response to a field by perturbation theory, and the vibrations at Γ from displacements in PBEsol+U, for the crystal as our DFT code relaxed it, in its magnetic order."], "by_quantity": ["birefringence: PBEsol+U, of the electrons alone, at long wavelengths, on the crystal relaxed again in that; in size", "electronic permittivity, static permittivity: PBEsol+U, on the crystal relaxed again in that", "refractive index: PBEsol+U, of the electrons alone, at long wavelengths, on the crystal relaxed again in that"], "the_first_calculation_in_general": "Perturbation theory gives the electronic permittivity and Born charges, without dispersion corrections. Where it can't take the ground state's functional, the crystal is relaxed in another. Harmonic vibrations give the ions' part. Against measurements, r²SCAN's electronic permittivity was typically 5% off (HSE06's 2%), at worst 31% high or 66% low, and the top frequency 3%. Across 120 crystals, r²SCAN's static permittivity was typically 4% off below 20, and 21% above. Our DFT code gives the electrons' response and force constants. A repeat uses VASP. Our own scripts take slopes where VASP gives only forces or Berry phases, impose symmetry and sum rules, find the modes, and apply Gonze and Lee's formulas.", "caveats": ["VASP's response to a field is on a fixed k-mesh, and unlike our DFT code's has no test of its own error."]}, "notes": ["VASP calculated the response to a field by perturbation theory, and the vibrations at Γ from displacements in PBEsol+U, for the crystal as our DFT code relaxed it, in its magnetic order.", "VASP's response to a field is on a fixed k-mesh, and unlike our DFT code's has no test of its own error."], "caution": "Some of these results are doubtful; see the notes after them.", "structure": {"origin_choice": 2, "cell": {"a": 5.38, "c": 11.737}, "sites": [["Eu", "4a", 0, 0.25, 0.125], ["W", "4b", 0, 0.25, 0.625], ["O", "16f", 0.147, 0.0119, 0.7085]], "relaxed_in": "r²SCAN", "starting_structure": "a calculated one from the Open Quantum Materials Database"}, "values": {"electronic_permittivity": 3.91, "static_permittivity": 11.2, "refractive_index": 1.977, "birefringence": 0.003, "lowest_optical_vibration_at_Γ_in_cm⁻¹": 57, "highest_vibration_at_Γ_without_the_longitudinal_shift_in_cm⁻¹": 929, "highest_vibration_at_Γ_with_the_longitudinal_shift_in_cm⁻¹": 929}, "notes_on_the_results": {"notes": ["Electronic permittivity ε∞, with the ions held: 3.91 in the plane of a and b and 3.92 along c, with a mean of 3.91. Well below the gap and above the vibrations, the mean gives a refractive index of 1.977, and the birefringence is 0.003, with the higher index for a field along c.", "Born charges in e, as means over directions: Eu +2.89, W +4.56, O −1.86 (principal values −3.27, −1.24 and −1.08).", "Static permittivity, with the ions free and the cell held: 12.3 in the plane of a and b and 9.19 along c, with a mean of 11.2. Of the 7.33 that the ions add to the mean, 2.70 comes from the vibration at 89 cm⁻¹ (kinetic energy 97% O), 1.61 from that at 124 cm⁻¹ (59% Eu and 33% W) and 1.04 from that at 205 cm⁻¹ (91% O). The polar vibrations' mean frequency, weighted by what each adds and taken over inverse squares, is 120 cm⁻¹.", "Optical vibrations at Γ, without the longitudinal shift, run from 57 to 929 cm⁻¹, and number 33. The lowest one's kinetic energy is 76% W, 13% O and 11% Eu, and the highest one's 100% O. With the field that a long polar wave brings, the polar vibrations reach 917 cm⁻¹ at most, so the highest frequency is still the 929 of one that isn't polar."], "on_the_method": {"caveats": ["The U on europium was fitted here to EuO's measured band gap, on which the electrons' permittivity depends, though not to any measured permittivity."]}}, "run_times": {"this_calculation": ["VASP, PBEsol+U DFPT permittivity and Born charges with their ground state (12 atoms, 128 k-points, spin-polarised): 39 min on 16 vCPUs (Intel Xeon).", "VASP, PBEsol+U forces in one displaced cell for Γ phonons, 10 runs (12 atoms, 75 k-points, spin-polarised): 2.2 to 4.3 min each on 16 vCPUs, summing to 34 min.", "Together these used 20 vCPU-hours."]}}